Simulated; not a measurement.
{"formula": "TaBe12", "space_group": "I4/mmm", "property": "orbital make-up of the electronic states", "method": {"name": "r²SCAN, with Löwdin's projections of the states", "program": "our DFT code", "known_error": "In our tests on 61 crystals, our DFT code and VASP agreed within 0.05 eV on a centre and 1 point on a share nine times in ten, but another choice of orbitals often changes a share by 10 to 60% of itself, and typically moves a centre by 0.1 eV, or by 0.3 for an early metal's d and 0.7 for a metal's p."}, "notes": ["Our DFT code projects the states on free atoms' orbitals, made orthogonal by Löwdin's method, and our own script averages over energy, so counts and shares are approximate.", "A shell's centre is the mean energy of the middle 80% of its filled states, over all its element's atoms, and its marks are the means around their 10% and 90% points. Its count includes its share of the bonds, so a formally empty shell has one too.", "Energies are from the Fermi level, and states are counted down to −17 eV. A shell may have gaps between its marks, so its centre is a mean and needn't be a level. Weight in a distant band can pull a mark far out, and the centre too.", "Densities of states are of both spins, and are converged to about 5%, except beside narrow peaks and in dips. Those at the Fermi level are averaged over about 0.1 eV, so beside a steep edge they take in its tail.", "These states are calculated without spin–orbit coupling, which would split Ta 5d."], "caution": "Some of these results are doubtful; see the notes after them.", "values": {"filled_shells": {"Ta 5d": {"electrons_per_atom": 3.9, "centre_eV": -2.63, "lower_mark_eV": -5.8, "upper_mark_eV": -0.5}}, "states_at_the_fermi_level_per_eV_per_atom": 0.19, "mean_states_per_eV_per_atom_in_ranges_from_the_fermi_level": {"−1.5 to 0 eV": 0.17, "−0.3 to 0 eV": 0.19, "0 to 0.3 eV": 0.18, "0 to 1.5 eV": 0.16}, "shares_at_the_fermi_level_percent": {"Ta 5d": 37, "the rest": 63}, "states_at_the_fermi_level_per_eV_per_atom_of_its_element": {"Ta 5d": 0.91}}, "structure": {"cell": {"a": 7.3, "c": 4.198}, "sites": [["Ta", "2a", 0, 0, 0], ["Be", "8f", 0.25, 0.25, 0.25], ["Be", "8i", 0.3519, 0, 0], ["Be", "8j", 0.2842, 0.5, 0]], "relaxed_in": "r²SCAN", "starting_structure": "a calculated one from the Materials Project"}, "ground_state": {"method": "r²SCAN", "program": "our DFT code", "energy_above_hull_meV_per_atom": 0, "magnetic_order": "none"}, "notes_on_the_results": {"notes": ["Within 1.5 eV of the Fermi level the density of states, per eV and atom and averaged over about 0.1 eV, is highest (0.27) at +1.25 eV. Within 1.5 eV of the Fermi level it is lowest (0.075) at +0.55 eV.", "The rest of the states lies in shells that aren't named, such as most elements' outer s, or in no orbital, as between the atoms. At the Fermi level it is so large that the named shells are a poor description. Most metals' empty p shells aren't projected on, so their neighbours' counts and shares take in part of that weight."]}, "run_times": {"this_property": ["Our DFT code, r²SCAN single point with density of states (13 atoms, 10×10×10 k-mesh, 18×18×18 k-mesh for the density of states): 10 s on 16 vCPUs (AMD EPYC)."]}}